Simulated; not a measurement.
{"formula": "SrV2O5", "space_group": "Pmmn", "property": "refractive index and optical absorption", "method": {"name": "r²SCAN+U by independent particles, moved to HSE06's gap, without excitons, local fields, phonons or spin–orbit coupling", "program": "dft", "known_error": "We have no test on magnets, and in our tests on 54 other crystals with direct gaps over 1.2 eV, it missed the refractive index measured below the gap by 3% on average."}, "notes": ["In a magnet one shift for all transitions is crude, and those within an ion's own shell, which colour many such crystals, are missing.", "The onsets share the error of HSE06's gap. In our tests on seven magnetic oxides of Ti or V, HSE06's gap was 0.9 to 2.2 eV wider than the measured one.", "Coordinates of k are in the reciprocal axes of the conventional cell.", "The remaining notes are on the crystal's structure and ground state.", "r²SCAN+U can choose the wrong magnetic order, or give one to a crystal that really has none.", "A U can give moments to a compound with one d electron that really has none, as it does the metal SrVO₃, and VO₂, whose ions really pair."], "structure": {"origin_choice": 2, "cell": {"a": 3.707, "b": 11.215, "c": 5.133}, "sites": [["Sr", "2a", 0.25, 0.25, 0.1326], ["V", "4e", 0.25, 0.5954, 0.3931], ["O", "2b", 0.25, 0.75, 0.5469], ["O", "4e", 0.25, 0.0738, 0.4842], ["O", "4e", 0.25, 0.617, 0.0755]], "relaxed_in": "r²SCAN+U (U = 1 eV on V)", "starting_structure": "a calculated one from the Open Quantum Materials Database"}, "values": {"refractive_index_at_long_wavelengths": 1.98, "electronic_permittivity": 3.91, "refractive_index_at_589_nm": 2.03, "refractive_index_at_589_nm_by_polarisation": {"along a": 1.97, "along b": 2.01, "along c": 2.1}, "birefringence_at_long_wavelengths": 0.142, "birefringence_at_589_nm": 0.135, "abbe_number": 24, "onset_of_direct_absorption_at_1_per_μm_eV": 3.36, "onset_above_band_gap_eV": 0.07, "onset_of_direct_absorption_at_10_per_μm_eV": 3.84, "direct_absorption_at_589_nm_per_μm": 0, "efficiency_of_an_ideal_solar_cell_0.5_μm_thick_by_direct_absorption_percent": 1.9}, "ground_state": {"method": "r²SCAN+U", "program": "dft", "energy_above_hull_meV_per_atom": 0, "magnetic_order": "antiferromagnetic"}, "notes_on_the_results": {"notes": ["Every transition is moved up by 1.61 eV, which makes the least direct gap 3.33 eV, as in HSE06. The band gap in HSE06 is 3.29 eV, and without phonons nothing is absorbed between the two.", "The transition across r²SCAN+U's least direct gap, at a point near k = (0.38, 0, 0), is forbidden or nearly so: its Kane energy 2|p|²/m is under 0.01 eV. No transition at that point up to 3.0 eV higher has a mean Kane energy of 1 eV.", "Some polarisation reaches 1 per μm at 3.34 eV, and at 3.80 eV all of them do, a spread of 0.46 eV. By axis, it is first reached at 3.36 eV along a, 3.79 eV along b and 3.34 eV along c.", "Up to 10 eV, the mean ε₂, smoothed, has peaks of 1.2 at 3.9 eV, 1.1 at 4.9 eV, 0.53 at 5.6 eV and 6.3 at 9.0 eV."]}, "run_times": {"this_property": ["HSE06 single point with band energies (16 atoms, 32 k-points, bands at 5 k-points, spin-polarised): 98 s on 16 vCPUs (AMD EPYC).", "r²SCAN+U single point with independent-particle optics, 2 runs (16 atoms, 192 k-points, spin-polarised): 28 s (1 k-point for the optics, 53 empty bands) and 8.9 min (77 empty bands) on 16 vCPUs (AMD EPYC).", "Together these used 2.9 vCPU-hours."]}}